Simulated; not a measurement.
{"formula": "SrFe12O19", "space_group": "P6_3/mmc", "property": "the optical frequencies, with the atoms that move in each", "method": {"name": "lattice dynamics at Γ, starting from the crystal as relaxed in PBE0", "program": "our DFT code", "as_run": ["Our DFT code calculated the vibrations at Γ by perturbation theory in PBE0, for the relaxed crystal, in its magnetic order. The force constants come from a coarser k-mesh than usual, on which soft polar vibrations come out too soft."], "in_general": "The harmonic frequencies at the zone centre of the primitive cell are calculated in the ground state's own method and magnetic order, for a metal or an insulator. They leave out the longitudinal shift, anharmonicity and the rest of the zone, so they can't show that a crystal is stable. Against 15 or more crystals' measurements, r²SCAN's and HSE06's highest frequency was typically 2 or 3% off, more if soft. Our DFT code gives the force constants, or VASP the forces on displaced atoms, from which our own scripts take them. The scripts impose the crystal's symmetry and the acoustic sum rule, and find the modes."}, "notes": ["Our DFT code calculated the vibrations at Γ by perturbation theory in PBE0, for the relaxed crystal, in its magnetic order. The force constants come from a coarser k-mesh than usual, on which soft polar vibrations come out too soft."], "caution": "Some of these results are doubtful; see the notes after them.", "structure": {"cell": {"a": 5.879, "c": 23.023}, "sites": [["Sr", "2c", "1/3", "2/3", 0.25], ["Fe", "2a", 0, 0, 0], ["Fe", "2b", 0, 0, 0.25], ["Fe", "4f", "1/3", "2/3", 0.527], ["Fe", "4f", "1/3", "2/3", 0.6908], ["Fe", "12k", 0.1689, 0.3378, 0.1092], ["O", "4e", 0, 0, 0.1513], ["O", "4f", "1/3", "2/3", 0.0552], ["O", "6h", 0.8185, 0.637, 0.25], ["O", "12k", 0.1571, 0.3142, 0.5523], ["O", "12k", 0.4959, 0.9918, 0.151]], "relaxed_in": "PBE0", "starting_structure": "a measured one from the Crystallography Open Database"}, "values": {"lowest_optical_vibration_at_Γ_in_cm⁻¹": null, "highest_vibration_at_Γ_without_the_longitudinal_shift_in_cm⁻¹": null}, "notes_on_the_results": {"notes": ["This tool's values are printed only as calculated, and are too unsure to count as results. It has a soft vibration that may be polar, which may need a finer k-mesh than is used for a cell of this size.", "Optical vibrations at Γ in cm⁻¹, each with the element that has the largest share of its kinetic energy: 22i (84% Fe), 33 (73% Fe), 48 (×2, 70% Fe), 50 (×2, 62% Sr), 60 (×2, 87% Sr), 70 (×2, 42% Fe), 86 (×2, 73% Fe), 87 (69% O), 87 (69% O), 96 (70% Fe), 101 (61% Sr), 101 (76% Sr), 118 (×2, 75% Fe), 124 (91% Fe), 124 (91% Fe), 132 (×2, 87% Fe), 137 (74% Fe), 140 (61% Fe), 140 (61% Fe), 151 (×2, 57% Fe), 161 (×2, 78% Fe), 162 (×2, 67% Fe), 166 (×2, 80% Fe), 168 (×2, 84% Fe), 172 (×2, 86% Fe), 183 (×2, 92% Fe), 183 (×2, 94% Fe), 188 (76% Fe), 197 (84% Fe), 209 (×2, 53% O), 210 (85% Fe), 212 (×2, 56% O), 214 (×2, 68% Fe), 215 (89% Fe), 215 (×2, 75% Fe), 217 (85% Fe), 222 (79% Fe), 232 (×2, 73% O), 234 (×2, 59% O), 236 (×2, 78% Fe), 261 (75% Fe), 261 (×2, 69% Fe), 267 (×2, 67% Fe), 273 (100% O), 273 (100% O), 280 (×2, 84% O), 280 (×2, 89% O), 280 (×2, 90% O), 284 (×2, 74% O), 293 (50% O), 299 (×2, 79% Fe), 304 (79% Fe), 315 (100% O), 315 (100% O), 318 (×2, 63% O), 319 (67% Fe), 321 (×2, 70% O), 322 (×2, 70% Fe), 326 (62% O), 338 (87% Fe), 340 (60% Fe), 342 (×2, 71% Fe), 346 (74% Fe), 356 (×2, 67% O), 357 (56% O), 358 (60% O), 359 (×2, 54% Fe), 360 (×2, 95% O), 364 (×2, 86% Fe), 385 (×2, 89% O), 389 (×2, 90% O), 391 (×2, 91% O), 398 (×2, 92% O), 409 (55% O), 415 (61% O), 418 (53% O), 425 (×2, 88% O), 426 (×2, 87% O), 426 (×2, 88% O), 427 (×2, 87% O), 431 (52% Fe), 444 (91% O), 444 (91% O), 446 (92% O), 446 (92% O), 457 (×2, 84% O), 458 (×2, 85% O), 458 (×2, 92% O), 458 (×2, 92% O), 461 (62% O), 470 (76% O), 474 (63% O), 483 (63% O), 494 (84% O), 501 (82% O), 514 (91% O), 514 (93% O), 526 (83% O), 533 (×2, 89% O), 534 (×2, 89% O), 534 (×2, 90% O), 535 (×2, 89% O), 546 (×2, 87% O), 547 (×2, 90% O), 547 (×2, 87% O), 548 (×2, 89% O), 582 (×2, 81% O), 582 (×2, 81% O), 614 (85% O), 620 (×2, 95% O), 622 (×2, 96% O), 623 (×2, 96% O), 625 (×2, 97% O), 626 (89% O), 626 (89% O), 682 (98% O), 682 (99% O), 686 (79% O), 702 (91% O), 704 (94% O), 707 (92% O), 709 (93% O), 712 (98% O), 715 (97% O), 748 (99% O), 748 (99% O). In a polar crystal these are the transverse frequencies.", "The lowest frequency is too near zero to tell whether the crystal would distort, since for such a vibration a real one under 60 cm⁻¹ can't be told from an imaginary one.", "By site, the lowest vibration's kinetic energy is 83% Fe2 and 13% Sr.", "With an imaginary vibration, no element's frequency in step with its copies is given, nor the root mean square of all."]}, "run_times": {"this_calculation": ["Our DFT code, PBE0 DFPT Γ-point phonons with their ground state (64 atoms, 9 k-points, spin-polarised): 2.5 h on 32 vCPUs (AMD EPYC)."]}}